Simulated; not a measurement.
{"formula": "NiFe2O4", "space_group": "Imma", "property": "the gap and the moments in HISS, a hybrid with two range separations", "method": {"name": "a middle-range hybrid, starting from the crystal as relaxed in r²SCAN+U (U = 2.4 eV on Ni and 2.5 eV on Fe)", "program": "dft", "run_in": "HISS", "in_general": "HISS has exact exchange only at middle range (Lucero et al., 2012). Spin–orbit coupling and zero-point motion are left out. Allowing for those, in our tests it usually beat HSE06 in main-group semiconductors above 1.5 eV (tetrahedral ones mostly within 0.3), copper and silver halides, and wide-gap ionic crystals, though there it stays too narrow. Narrower gaps were too wide, and transition-metal oxides' by up to 3 eV. The DFT code gives the levels and the moments, and our own scripts find the band edges among them.", "caveats": ["The authors of HISS fitted its three parameters partly to the band gaps of a small set of solids, and this crystal may have been among them.", "The real crystal is a cubic inverse spinel, with Ni and Fe mixed on the octahedral sites. This is an ordered model of it, in Imma, whose a and b axes lie at 45° to the cube's."]}, "notes": ["The DFT code calculated the crystal as relaxed in r²SCAN+U, with no atom moved and in its magnetic order, in HISS, which has exact exchange only at middle range, on PBE: at most 36%, where two electrons are 0.8 Å apart, and none where they meet or are far apart."], "values": {"band_gap_by_HISS_in_eV": 3.55, "excess_of_the_least_direct_gap_over_the_band_gap_by_HISS_in_eV": 0.64}, "structure": {"cell": {"a": 5.931, "b": 5.904, "c": 8.333}, "sites": [["Ni", "4a", 0, 0, 0], ["Fe", "4c", 0.25, 0.25, 0.25], ["Fe", "4e", 0, 0.25, 0.6211], ["O", "8h", 0, 0.0145, 0.2481], ["O", "8i", 0.2411, 0.25, 0.0095]], "relaxed_in": "r²SCAN+U (U = 2.4 eV on Ni and 2.5 eV on Fe)", "starting_structure": "a calculated one from the Materials Project"}, "notes_on_the_results": {"notes": ["Band gap (HISS): 3.55 eV, from the top of the valence bands at Γ in the majority spin to the bottom of the conduction bands at Γ in the other. The least direct gap within one spin is 4.19 eV, at Γ. r²SCAN+U's own gap is 1.70 eV, and its least direct gap within one spin is 2.35 eV.", "Moments in HISS: Ni 1.70 (1.64 before), Fe1 4.08 (3.96 before), Fe2 3.87 (3.73 before) μB, with a net moment of 2.00 μB per formula unit."]}, "run_times": {"this_calculation": ["HISS single point with band energies (14 atoms, 48 k-points, bands at 4 k-points, spin-polarised): 3.1 min on 16 vCPUs (Intel Xeon)."]}}